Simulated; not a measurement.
{"title": "Selective deposition: Ru(acac)₂(CO)₂ [bis(acetylacetonato)dicarbonylruthenium] on a layer of the inhibitor AcOH [acetic acid] on methylated amorphous SiO₂ (a model of SiOCH), with 2.8 Si–CH₃ and 1.4 OH per nm²", "layer": {"each_molecule_binds_by": "AcOH + OH* → C₂H₃O₂* + H₂O", "molecules_in_the_full_cell": 1, "molecules_per_nm2": 0.7, "note": "The layer is taken as given here, whether or not it would form and last at a process's temperature."}, "notation": "A star marks what is bound to the surface, and an inhibitor's group is written as its formula in square brackets.", "series": [{"series": "Selective deposition: Ru(acac)₂(CO)₂ [bis(acetylacetonato)dicarbonylruthenium] on a layer of AcOH [acetic acid] on each surface", "what_changes": "the surface"}, {"series": "Selective deposition: each precursor on a layer of AcOH [acetic acid] on methylated amorphous SiO₂ (a model of SiOCH), with 2.8 Si–CH₃ and 1.4 OH per nm²", "what_changes": "the precursor"}, {"series": "Selective deposition: Ru(acac)₂(CO)₂ [bis(acetylacetonato)dicarbonylruthenium] on a layer of each inhibitor on methylated amorphous SiO₂ (a model of SiOCH), with 2.8 Si–CH₃ and 1.4 OH per nm²", "what_changes": "the inhibitor"}], "method": {"slab": "The slab was cut from a glass that the learned potential PET-MAD-S 1.6 quenched from the melt, and that r²SCAN+rVV10 relaxed to zero stress. Its lower part is held, and the cut bonds there are capped with H or OH. That potential chose which silanols to condense, and CH₃ then took the place of four of the six OH that were left. One OH lies in the open, and the other is sheltered, on a Si that also bears a CH₃. r²SCAN+rVV10 relaxed that, and found none of a learned potential's annealed forms lower. Learned potentials proposed the layer's packing. For this record DFT relaxed all but the 34 held atoms of the slab's 114 (Si₂₉C₆H₂₂O₅₇), in a periodic cell of 12.05 by 12.04 Å at 91° (1.45 nm²) that is 30 Å high.", "dft": "Plane-wave PAW DFT, with a cutoff of 540 eV (around which the plane waves fade out), the Γ point alone, Gaussian smearing of 0.01 eV and a dipole correction. Each gas is one molecule in a box, at the same cutoff. Structures were converged on r²SCAN+rVV10's own forces, to 0.05 eV/Å, or at worst 0.1, unless a doubt says otherwise, by our optimiser, in which a learned potential only chooses the next point. Each energy is then a single point with a search for lower electronic states, magnetic ones included. The values in HSE06-D3(BJ), optB88-vdW, rev-vdW-DF2 and ωB97M-V are such single points on r²SCAN+rVV10's structures, and not those methods' own minima or saddles.", "search": "The structures were proposed by the potential PET-MAD (PET-MAD-S 1.6, learned from r²SCAN without spin), with D3(BJ) added. For binding, the whole precursor was dropped on the layer from up to 32 starts, and the lowest were briefly annealed with the layer. A reaction's own start counts as bound too, unless the potential's way in to it has a hump that would hinder it. A lower start behind such a hump is noted, or listed as a reaction if it binds by over 1.8 eV. Each search's energies count from the lowest, in DFT, of a few forms of the layer alone, among them any lower one that it had itself made. These reactions were searched, unless a note says otherwise: the sort that is fastest on the clean face and up to two others, at the roomiest places that the layer leaves, and the likeliest of a few sorts of attack on the inhibitor. For each, the precursor was lowered into the layer from up to 32 starts, held with its bonds half made, and annealed. The lowest structures were climbed to saddles, or scanned along those bonds. Where the top was low, the precursor was also drawn back out by stages, to look for a higher point on its way in. DFT then converged the best path's top and its products, but didn't follow the path between them. A saddle has a negative curvature in DFT along the reacting bonds, and may have soft unstable motions besides. Where none was reached, the top is a structure that springs held, without the springs' energy, which can lie above or below the true saddle. Where the way in has a top too, the values are for the one whose free energy at 500 K is estimated to be higher, and each rate takes whichever is higher by its own method and temperature. A second learned potential also annealed some of the best structures, and its structure is used where DFT found that clearly lower. A lower pose or path, or another reaction altogether, may exist.", "states": "All of these are r²SCAN+rVV10's, unless a key names another method. An atom's number is its place in the cell, and a bonded neighbour is any atom within about 1.3 times the sum of the covalent radii, which at a saddle can be a mere contact. Energies count from the surface before the step, with any arriving gas far away. A slab's gap and edges are those of the whole thin slab at its k-points, surface states and underside included, so they aren't the material's own. The dipole is the whole cell's, and is positive where its positive end is on top. The room above a site is the mean distance to the inhibitors' nearest heavy atom from points 1.5, 3 and 4.5 Å above it, each counted up to 6 Å. Positions are those of the precursor and the atoms that hold it, with the vacuum along +z.", "rates": "Rates are by transition-state theory, from each named method's energies on r²SCAN+rVV10's structures, with a value for each temperature. The spread is the range of the methods' logarithms. rev-vdW-DF2 and optB88-vdW are close kin, so their agreement shows little. Gases are ideal, with their translation, rigid rotation, symmetry number and spin. Estimated vibrations come from a rule of ours, which turns a gas's rigid motions into soft vibrations and is fitted to calculated ones, so their prefactors are only typical ones. On 919 calculated states, most of them outside that fit, it misses the free energy's thermal part by 12% on average (about 13-fold in a rate at 280 °C), and by far more with bulky ligands, so it's shifted to match a like calculated state where there is one. For a bulky precursor that is bonded or reacting on an insulator's layer, that shift instead comes from fits of ours to how tightly its structure is held, made on about 4,000 calculated states. With each face left out in turn, they miss those states' thermal part by 5% on average (about threefold in a rate at 250 °C). They're less sure in the most crowded states, and at a top that is no saddle. Every site is taken to cover 0.2 nm², to match the calculated one, to ignore its neighbours and to trap each molecule that strikes it while it's empty. Desorption follows from that by detailed balance. “At once” marks a constant over kT/h, about 10¹³ s⁻¹, where this theory fails and no spread is given. A reaction's rate is how fast an unreacted site is converted for good, if that were its only reaction. A product can fall back until its by-product leaves, or until a further step uses it up, which is assumed to take a second. Only the time that a site spends unreacted is counted, so a rate can exceed that step's. The rate includes the wait for a molecule, so it can't exceed the collisions, and methods that all reach that limit may still differ on the barrier. Tunnelling, other conformers and a weakly bound molecule's free gliding are left out, so the spread isn't the whole error. These are single steps on an ideal face, and not rates of growth."}, "known_errors": ["This method's transition states missed our check against measurements: r²SCAN+rVV10 put 18 of 19, mostly of small molecules on silicon and metals, lower against the gas than experiments do, and was off by 0.38 eV on average (76% of their mean size, or 3.7 decades in a rate at 250 °C), and rev-vdW-DF2 by 0.30 eV (59%). A second check judged r²SCAN+rVV10's mean errors by pass marks that we fixed beforehand. Its measurements are mostly of small molecules, and its desorptions mostly of weakly bound ones, near 200 K. The 55 free-energy barriers to desorption from metals were 22% off, mostly too high, which passes, but is no better than guessing one value for all (rev-vdW-DF2 was 30% off, mostly too low, and misses). Without Au and Ag r²SCAN+rVV10's error is 32%, which would miss. The 31 on bare oxides and graphite were 18% off, which passes (rev-vdW-DF2 was 29% off, and misses). The 20 prefactors of desorption were 1.5 decades off, mostly too high, which only just passes, but is no better than guessing one value for all. The 16 free-energy barriers to a first reaction on metals were 26% off, mostly too low, which misses (rev-vdW-DF2 was 26% off, mostly too low, and misses). The 14 free-energy barriers to a layer's decomposition on metals were 51% off, mostly too high, which misses, and is no better than guessing one value for all (rev-vdW-DF2 was 50% off, and misses). The worst was four times too high, in a perfect layer that left its fragments no free site, and 3 more layers gave no value. The 10 chances that a precursor reacts at a collision were 4.2 decades off, too high in 8, which misses, and is no better than guessing one value for all (rev-vdW-DF2 was 4.0 decades off, too high in 8, and misses). About half of those references are our estimates from the dose that saturates a face, whereas the calculation is for its best site. The 12 chances that H₂ or CH₄ reacts at a collision with a metal were 1.6 decades off, too high in 12, which passes (rev-vdW-DF2 was 1.0 decades off, too high in 10, and passes). The 43 full layers' densities were 27% off, which misses. On metals the outcome was right for 42 of 43 molecules that react on heating, and 18 of 27 that leave whole, which misses. Another 5 of its slowest cases hadn't ended. No rate was checked for a precursor of Mo, Ru or Hf, on a native oxide, or for any precursor on a layer.", "The layer is one packing in a small periodic cell, on an ideal slab, and a missing molecule repeats in every cell. A real layer has a range of gaps, and boundaries and dirt, and can spread aside to make room. A co-reactant can also change it, as by hydrolysing a silane's remaining ligands. So these numbers don't say whether a real film grows. No barrier in a layer has been checked against a measurement.", "Forty cases on layers were searched again, from another seed and with twice the effort. In r²SCAN+rVV10, 76 bound states moved by 0.06 eV on average (5% of the binding), and three were lower by 0.2 to 0.9 eV. 126 reactions' tops moved by 0.15 eV (13% of their mean distance from the gas's level): 12 were lower by 0.2 to 1.3 eV, and 14 higher by 0.2 to 1.0. So the fastest rate at 250 °C moved over a hundredfold on 17 of 75 faces. Both searches share their potentials and their rules for sites, and can miss the same path.", "Outside the rates, energies are electronic ones, extrapolated to no smearing, with no zero-point, thermal or entropy terms and no spin–orbit coupling. They hold for this slab and coverage, and the slab's size wasn't varied for this case.", "These are calculated steps on ideal slabs, and no forecast of whether or where a film grows, even where the methods agree. A rule that we built on such steps called 22 of 50 published cases of selective deposition rightly (44%), where always saying “no selectivity” gets 25.", "The SiOCH slab may not be in its lowest form. "], "doubts": ["This is one patch of 1.5 nm² of one glass, whose sites differ from each other and from other patches'. It has strained small rings, and hollows about 5 Å deep. Its methyls are all on top, where a real low-k film also has them inside, and often pores."], "on_the_full_layer": {"doubts": ["Some of these results are doubtful; see the notes after them."], "the_layer_alone": {"room_above_the_roomiest_site_Å": 6.0, "gap_eV": {"r²SCAN+rVV10": 5.8, "HSE06-D3(BJ)": 6.88}, "band_edges_from_the_vacuum_eV": {"r²SCAN+rVV10": {"highest_filled": -6.81, "lowest_empty": -1.02}, "HSE06-D3(BJ)": {"highest_filled": -7.73, "lowest_empty": -0.85}}, "dipole_e_Å": 0.18}, "binding": {"doubts": ["Some of these results are doubtful; see the notes after them."], "value": {"quantity": "adsorption energy of the whole precursor, which is negative where it binds", "eV": {"r²SCAN+rVV10": -0.95, "HSE06-D3(BJ)": -1.07, "optB88-vdW": -1.29, "rev-vdW-DF2": -0.88, "ωB97M-V": -1.04}, "agreement": "The slab's 5 methods with dispersion agree on the sign, and span 0.41 eV, or 43% of r²SCAN+rVV10's value."}, "held_by": "no bond or hydrogen bond, going by distances", "shortest_distances_Å": {"its H to the face's O": 2.61}, "height_of_its_Ru_above_the_undisturbed_layer's_highest_heavy_atom_Å": 1.6, "bader_charge_of_the_bound_molecule_e": 0.01, "notes_on_the_results": {"doubts": ["The bound precursor comes within 2.9 Å of its periodic image, so its energy includes that contact."]}}, "reactions": [{"sort": "exchange of its acac with the face's O–H", "equation": "O–H* + Ru(acac)₂(CO)₂ → O–Ru(acac)(CO)₂* + Hacac"}, {"sort": "loss of its CO to the gas", "equation": "Ru(acac)₂(CO)₂ → Ru(acac)₂(CO)* + CO", "outcome": "DFT converged a saddle, which in the learned potential leads from the whole precursor to the products. On the way in between the inhibitors, the potential found no hump that lay above both its own top of the reaction and a level 1.1 eV under the gas.", "values": [{"quantity": "energy of the saddle, from the layer and the gas apart", "eV": {"r²SCAN+rVV10": 1.29, "HSE06-D3(BJ)": 0.93, "optB88-vdW": 0.9, "rev-vdW-DF2": 1.4, "ωB97M-V": 0.7}, "agreement": "The slab's 5 methods with dispersion agree on the sign, and span 0.70 eV, or 54% of r²SCAN+rVV10's value."}, {"quantity": "barrier, from the bound precursor to the saddle", "eV": {"r²SCAN+rVV10": 2.25, "HSE06-D3(BJ)": 2.0, "optB88-vdW": 2.18, "rev-vdW-DF2": 2.29, "ωB97M-V": 1.74}, "agreement": "The slab's 5 methods with dispersion span 0.55 eV, or 24% of r²SCAN+rVV10's value."}, {"quantity": "that top less the same reaction's on the clean face, each from its own reactants apart, in its own cell and at its own best site, which needn't be the same one", "eV": {"r²SCAN+rVV10": 0.49, "HSE06-D3(BJ)": 0.42, "optB88-vdW": 0.49, "rev-vdW-DF2": 0.49, "ωB97M-V": 0.43}, "agreement": "The slab's 5 methods with dispersion agree on the sign, and span 0.07 eV, or 14% of r²SCAN+rVV10's value."}, {"quantity": "reaction energy with all the products on the surface, from the layer and the gas apart", "eV": {"r²SCAN+rVV10": 0.91, "HSE06-D3(BJ)": 0.66, "optB88-vdW": 0.5, "rev-vdW-DF2": 1.04, "ωB97M-V": 0.28}, "agreement": "The slab's 5 methods with dispersion agree on the sign, and span 0.76 eV, or 84% of r²SCAN+rVV10's value."}, {"quantity": "reaction energy with its last product in the gas, from the layer and the gas apart", "eV": {"r²SCAN+rVV10": 1.22, "HSE06-D3(BJ)": 0.98, "optB88-vdW": 0.92, "rev-vdW-DF2": 1.33, "ωB97M-V": 0.61}, "agreement": "The slab's 5 methods with dispersion agree on the sign, and span 0.72 eV, or 59% of r²SCAN+rVV10's value."}], "notes": ["HSE06-D3(BJ)'s values are less sure, since the program warned of the reaction's top and the surface without what leaves (dispersion reference change)."], "states": [{"state": "the reaction's top", "energy_eV": 1.29, "lengths_Å": {"Ru115–O76": 2.96, "Ru115–C144": 3.11}, "height_of_its_Ru_above_the_undisturbed_layer's_highest_heavy_atom_Å": 0.3, "bonded_neighbours_Å": {"O76": "Si67 1.60, Si69 1.63", "Ru115": "C146 1.83, O136 1.97, O132 2.04, O122 2.05, O118 2.07", "C144": "O145 1.13"}, "bader_charges_e": {"O76": -1.67, "Ru115": 1.4, "C144": 1.22}, "gap_eV": {"r²SCAN+rVV10": 2.31, "HSE06-D3(BJ)": 3.78}, "dipole_e_Å": 0.29}, {"state": "the products on the surface", "energy_eV": 0.91, "lengths_Å": {"Ru115–O76": 2.36, "Ru115–C144": 4.97}, "height_of_its_Ru_above_the_undisturbed_layer's_highest_heavy_atom_Å": -0.2, "bonded_neighbours_Å": {"O76": "Si67 1.63, Si69 1.66, Ru115 2.36", "Ru115": "C146 1.82, O136 1.99, O132 2.04, O122 2.05, O118 2.08, O76 2.36", "C144": "O145 1.13"}, "bader_charges_e": {"O76": -1.64, "Ru115": 1.4, "C144": 1.2}, "gap_eV": {"r²SCAN+rVV10": 2.59, "HSE06-D3(BJ)": 3.82}, "dipole_e_Å": 0.23}, {"state": "the surface without what leaves", "energy_eV": 1.22, "lengths_Å": {"Ru115–O76": 2.37}, "height_of_its_Ru_above_the_undisturbed_layer's_highest_heavy_atom_Å": -0.2, "bonded_neighbours_Å": {"O76": "Si67 1.63, Si69 1.66, Ru115 2.37", "Ru115": "C146 1.82, O136 1.99, O132 2.04, O122 2.05, O118 2.08, O76 2.37"}, "bader_charges_e": {"O76": -1.64, "Ru115": 1.4}, "gap_eV": {"r²SCAN+rVV10": 2.6, "HSE06-D3(BJ)": 3.83}, "dipole_e_Å": 0.26}]}, {"sort": "an attack at a lone pair of the inhibitor's O", "equation": "[C₂H₃O₂]* + Ru(acac)₂(CO)₂ → [C₂H₃O₂]Ru(acac)₂(CO)* + CO", "outcome": "DFT converged a saddle, which in the learned potential leads from the whole precursor to the products. On the way in between the inhibitors, the potential found no hump that lay above both its own top of the reaction and a level 1.1 eV under the gas.", "values": [{"quantity": "energy of the saddle, from the layer and the gas apart", "eV": {"r²SCAN+rVV10": 1.96, "HSE06-D3(BJ)": 1.74, "optB88-vdW": 1.58, "rev-vdW-DF2": 2.05, "ωB97M-V": 1.45}, "agreement": "The slab's 5 methods with dispersion agree on the sign, and span 0.60 eV, or 31% of r²SCAN+rVV10's value."}, {"quantity": "barrier, from the bound precursor to the saddle", "eV": {"r²SCAN+rVV10": 2.91, "HSE06-D3(BJ)": 2.82, "optB88-vdW": 2.86, "rev-vdW-DF2": 2.93, "ωB97M-V": 2.49}, "agreement": "The slab's 5 methods with dispersion span 0.44 eV, or 15% of r²SCAN+rVV10's value."}, {"quantity": "reaction energy with all the products on the surface, from the layer and the gas apart", "eV": {"r²SCAN+rVV10": 0.83, "HSE06-D3(BJ)": 0.58, "optB88-vdW": 0.44, "rev-vdW-DF2": 0.91, "ωB97M-V": 0.29}, "agreement": "The slab's 5 methods with dispersion agree on the sign, and span 0.62 eV, or 75% of r²SCAN+rVV10's value."}, {"quantity": "reaction energy with its last product in the gas, from the layer and the gas apart", "eV": {"r²SCAN+rVV10": 1.04, "HSE06-D3(BJ)": 0.79, "optB88-vdW": 0.69, "rev-vdW-DF2": 1.1, "ωB97M-V": 0.5}, "agreement": "The slab's 5 methods with dispersion agree on the sign, and span 0.60 eV, or 58% of r²SCAN+rVV10's value."}], "notes": ["HSE06-D3(BJ)'s values are less sure, since the program warned of the reaction's top (dispersion reference change)."], "states": [{"state": "the reaction's top", "energy_eV": 1.96, "lengths_Å": {"Ru115–O111": 2.13, "Ru115–C144": 2.56}, "height_of_its_Ru_above_the_undisturbed_layer's_highest_heavy_atom_Å": -0.1, "bonded_neighbours_Å": {"O111": "C109 1.22, Ru115 2.13", "Ru115": "C146 1.78, O136 2.01, O132 2.06, O122 2.07, O111 2.13", "C144": "O145 1.13"}, "bader_charges_e": {"O111": -1.19, "Ru115": 1.38, "C144": 1.19}, "gap_eV": {"r²SCAN+rVV10": 2.37, "HSE06-D3(BJ)": 3.53}, "dipole_e_Å": -0.09}, {"state": "the products on the surface", "energy_eV": 0.83, "lengths_Å": {"Ru115–O111": 2.13, "Ru115–C144": 4.02}, "height_of_its_Ru_above_the_undisturbed_layer's_highest_heavy_atom_Å": -0.2, "bonded_neighbours_Å": {"O111": "C109 1.22, Ru115 2.13", "Ru115": "C146 1.83, O136 2.01, O132 2.04, O122 2.04, O118 2.08, O111 2.13", "C144": "O145 1.13"}, "bader_charges_e": {"O111": -1.2, "Ru115": 1.44, "C144": 1.21}, "gap_eV": {"r²SCAN+rVV10": 2.55, "HSE06-D3(BJ)": 3.74}, "dipole_e_Å": 0.13}, {"state": "the surface without what leaves", "energy_eV": 1.04, "lengths_Å": {"Ru115–O111": 2.13}, "height_of_its_Ru_above_the_undisturbed_layer's_highest_heavy_atom_Å": -0.2, "bonded_neighbours_Å": {"O111": "C109 1.22, Ru115 2.13", "Ru115": "C146 1.83, O136 2.01, O122 2.04, O132 2.05, O118 2.08, O111 2.13"}, "bader_charges_e": {"O111": -1.19, "Ru115": 1.44}, "gap_eV": {"r²SCAN+rVV10": 2.58, "HSE06-D3(BJ)": 3.78}, "dipole_e_Å": 0.14}]}], "rates": {"celsius": [150, 250, 350], "gas_pressure_Pa": 10, "log10_collisions_with_a_site_per_second": [4.1, 4.1, 4.0], "the_whole_molecule": {"vibrations": "estimated", "entropy_of_adsorption_J_per_mol_K_at_250_C_and_1_bar": -208, "desorption": {"log10_prefactor_per_second_at_250_C": 18.7, "arrhenius_activation_energy_eV_at_250_C": {"r²SCAN+rVV10": 0.84, "rev-vdW-DF2": 0.77, "optB88-vdW": 1.17, "HSE06-D3(BJ)": 0.96, "ωB97M-V": 0.93}, "log10_rate_constant_per_second": {"r²SCAN+rVV10": [8.7, 10.6, 11.9], "rev-vdW-DF2": [9.5, 11.3, 12.5], "optB88-vdW": [4.7, 7.4, 9.2], "HSE06-D3(BJ)": [7.3, 9.5, 10.9], "ωB97M-V": [7.6, 9.7, 11.2], "spread": [4.8, 3.9, 3.3]}}, "log10_share_of_sites_taken_if_it_did_not_react": {"r²SCAN+rVV10": [-4.6, -6.5, -7.9], "rev-vdW-DF2": [-5.4, -7.2, -8.4], "optB88-vdW": [-0.7, -3.3, -5.2], "HSE06-D3(BJ)": [-3.1, -5.4, -6.9], "ωB97M-V": [-3.5, -5.7, -7.1], "spread": [4.7, 3.9, 3.2]}}, "reactions": [{"equation": "O–H* + Ru(acac)₂(CO)₂ → O–Ru(acac)(CO)₂* + Hacac"}, {"equation": "Ru(acac)₂(CO)₂ → Ru(acac)₂(CO)* + CO", "vibrations": "estimated", "over_its_transition_state_from_the_bound_molecule": {"log10_prefactor_per_second_at_250_C": 12.2, "log10_rate_constant_per_second": {"r²SCAN+rVV10": [-14.0, -9.0, -5.6], "rev-vdW-DF2": [-14.5, -9.4, -5.9], "optB88-vdW": [-13.3, -8.4, -5.1], "HSE06-D3(BJ)": [-11.1, -6.7, -3.6], "ωB97M-V": [-8.0, -4.1, -1.5], "spread": [6.5, 5.3, 4.4]}}, "log10_rate_per_site_per_second_if_it_were_the_only_reaction": {"r²SCAN+rVV10": [-18.6, -15.5, -13.5], "rev-vdW-DF2": [-19.9, -16.6, -14.3], "optB88-vdW": [-14.0, -11.7, -10.3], "HSE06-D3(BJ)": [-14.3, -12.1, -10.5], "ωB97M-V": [-11.5, -9.8, -8.6], "spread": [8.4, 6.8, 5.7]}}, {"equation": "[C₂H₃O₂]* + Ru(acac)₂(CO)₂ → [C₂H₃O₂]Ru(acac)₂(CO)* + CO, where the inhibitor's group is in square brackets", "vibrations": "estimated", "over_its_transition_state_from_the_bound_molecule": {"log10_prefactor_per_second_at_250_C": 12.1, "log10_rate_constant_per_second": {"r²SCAN+rVV10": [-22.1, -15.6, -11.2], "rev-vdW-DF2": [-22.4, -15.8, -11.3], "optB88-vdW": [-21.6, -15.2, -10.8], "HSE06-D3(BJ)": [-21.0, -14.7, -10.4], "ωB97M-V": [-17.2, -11.6, -7.8], "spread": [5.2, 4.2, 3.5]}}, "log10_rate_per_site_per_second_if_it_were_the_only_reaction": {"r²SCAN+rVV10": [-26.7, -22.2, -19.0], "rev-vdW-DF2": [-27.8, -23.0, -19.8], "optB88-vdW": [-22.3, -18.5, -16.0], "HSE06-D3(BJ)": [-24.2, -20.1, -17.3], "ωB97M-V": [-20.6, -17.2, -14.9], "spread": [7.2, 5.8, 4.9]}}]}, "notes_on_the_results": {"doubts": ["D3's coefficients for Ru switch near these structures, by a step of about 0.10 eV for each such atom, so HSE06-D3(BJ)'s values are less sure."]}}, "run_times": ["annealing of the layer with the learned potential PET-MAD and D3(BJ) (114 atoms): 529 s on 16 vCPUs (AMD EPYC).", "search for the precursor's poses on the layer with the learned potential PET-MAD and D3(BJ) (147 atoms): 1,056 s on 16 vCPUs (AMD EPYC).", "search for the precursor's reaction in the layer with the learned potential PET-MAD and D3(BJ), 3 runs (147 atoms): 3,033 to 3,910 s each on 16 vCPUs (AMD EPYC).", "r²SCAN+rVV10 relaxation of a molecule in the DFT code, with the learned potential PET-MAD choosing the steps (33 atoms): 293 s on 16 vCPUs (AMD EPYC).", "r²SCAN+rVV10 single point of a molecule in the DFT code, with a search for lower electronic states (33 atoms): 55 s on 16 vCPUs (AMD EPYC).", "r²SCAN+rVV10 relaxation, with the learned potential PET-MAD choosing the steps, 11 runs (114 to 147 atoms): 36 to 253 s each on 16 vCPUs (AMD EPYC, Intel Xeon).", "anneals by molecular dynamics, and relaxations with a learned potential, and not DFT, 4 runs (147 atoms): 44 to 96 s each on one shared H100.", "r²SCAN+rVV10 single point, with a search for lower electronic states, 12 runs (114 to 147 atoms): 60 to 463 s each on 16 vCPUs (AMD EPYC, Intel Xeon).", "r²SCAN+rVV10 search for a saddle in the DFT code, with the learned potential PET-MAD choosing the steps, 5 runs (147 atoms): 279 to 842 s each on 16 vCPUs (AMD EPYC, Intel Xeon).", "r²SCAN+rVV10 held relaxation, with the learned potential PET-MAD choosing the steps (147 atoms): 90 s on 16 vCPUs (AMD EPYC).", "r²SCAN+rVV10 relaxation of a molecule in the DFT code, with the learned potential PET-MAD choosing the steps, 2 runs (2 to 15 atoms): 14 to 41 s each on 8 vCPUs (AMD EPYC).", "r²SCAN+rVV10 single point of a molecule in the DFT code, with a search for lower electronic states, 2 runs (2 to 15 atoms): 18 to 29 s each on 8 vCPUs (AMD EPYC).", "rev-vdW-DF2 single point, with a search for lower electronic states (114 atoms): 46 s on 16 vCPUs (AMD EPYC).", "optB88-vdW single point, with a search for lower electronic states (114 atoms): 68 s on 16 vCPUs (AMD EPYC).", "HSE06-D3(BJ) single point, with a search for lower electronic states (114 atoms): 15 s on one H200.", "ωB97M-V single point, with a search for lower electronic states (114 atoms): 30 s on one H200.", "rev-vdW-DF2 single point of a molecule in the DFT code, with a search for lower electronic states (33 atoms): 26 s on 16 vCPUs (AMD EPYC).", "optB88-vdW single point of a molecule in the DFT code, with a search for lower electronic states (33 atoms): 89 s on 16 vCPUs (Intel Xeon).", "HSE06-D3(BJ) single point of a molecule in the DFT code, with a search for lower electronic states (33 atoms): 57 s on 16 vCPUs (AMD EPYC).", "ωB97M-V single point of a molecule in the DFT code, with a search for lower electronic states (33 atoms): 780 s on 16 vCPUs (Intel Xeon).", "rev-vdW-DF2 single point of a molecule in the DFT code, with a search for lower electronic states, 2 runs (2 to 15 atoms): 12 to 19 s each on 8 vCPUs (AMD EPYC).", "optB88-vdW single point of a molecule in the DFT code, with a search for lower electronic states, 2 runs (2 to 15 atoms): 10 to 19 s each on 8 vCPUs (AMD EPYC).", "HSE06-D3(BJ) single point of a molecule in the DFT code, with a search for lower electronic states, 2 runs (2 to 15 atoms): 11 to 25 s each on 8 vCPUs (AMD EPYC).", "ωB97M-V single point of a molecule in the DFT code, with a search for lower electronic states, 2 runs (2 to 15 atoms): 28 to 61 s each on 8 vCPUs (AMD EPYC).", "rev-vdW-DF2 single points on 11 structures in the DFT code, with a search for lower electronic states (147 atoms): 1,391 s on 16 vCPUs (Intel Xeon).", "optB88-vdW single points on 11 structures in the DFT code, with a search for lower electronic states (147 atoms): 1,718 s on 16 vCPUs (Intel Xeon).", "HSE06-D3(BJ) single points on 11 structures in the DFT code, with a search for lower electronic states (147 atoms): 9,141 s on 16 vCPUs (Intel Xeon).", "ωB97M-V single points on 11 structures in the DFT code, with a search for lower electronic states (147 atoms): 26,191 s on 16 vCPUs (Intel Xeon)."]}